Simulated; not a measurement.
{"formula": "MgAl2O4", "space_group": "P3m1", "property": "surface energy and band edges", "of": {"face": "(0 1 -1 1)", "terminations": ["2 Mg (out of Mg2Al), with 6 O (out of 9 O) at 0.66 Å and 3 O at 0.78 Å beneath it as cut", "3 O (out of 9 O), with Al (out of Mg2Al) at 0.58 Å and 3 Al at 1.17 Å beneath it as cut"]}, "method": {"name": "r²SCAN on a slab, with HSE06 for the band edges that are marked so", "program": "dft", "known_error": "We haven't tested such a face's values against measurement."}, "notes": ["The surface stress is rough: in our test on one face of a metal, it went from 0.8 to 1.9 N/m with the mesh and the thickness.", "The cut isn't flat, but goes round some atoms.", "The cut breaks 11.8 Al–O (1.90 to 2.04 Å) and 8.2 Mg–O (1.91 to 2.09 Å) bonds per nm², for the two new faces together.", "The slab's two sides differ, so its energy and stress are their means, and any pair of numbers is in the order of the terminations.", "The slab is bare and stoichiometric. A learned potential (PET-OMat) chose its cut and starting positions, from which r²SCAN relaxed it, with its middle held. A reconstruction may have been missed.", "The remaining notes are on the crystal's structure and ground state.", "The gap in r²SCAN is typically 20 to 30% too narrow, by our tests."], "caution": "Some of these results are doubtful; see the notes after them.", "values": {"mean_surface_energy_J_per_m2": 2.4, "ionisation_energy_eV": null, "electron_affinity_eV": null, "mean_tensile_surface_stress_averaged_over_directions_N_per_m": 0.1, "outer_atoms_move_out_from_slab_middle_A": [{"Mg": -0.1}, {"O": -0.24}]}, "measured": ["Measured on MgAl2O4 (spinel, Fd-3m): mean surface energy 1.8 J/m² (surface enthalpy, derived indirectly, oxide melt solution calorimetry).", "Measured on MgAl2O4 (spinel, Fd-3m): mean surface energy 1.8 J/m² (surface enthalpy, average over faces, derived indirectly, oxide melt solution calorimetry)."], "structure": {"cell": {"a": 5.713, "c": 14.005}, "sites": [["Mg", "1a", 0, 0, 0], ["Mg", "1a", 0, 0, 0.2491], ["Mg", "1a", 0, 0, 0.6223], ["Mg", "1b", "1/3", "2/3", 0.3379], ["Mg", "1b", "1/3", "2/3", 0.58], ["Mg", "1c", "2/3", "1/3", 0.9178], ["Al", "1b", "1/3", "2/3", 0.9611], ["Al", "1c", "2/3", "1/3", 0.2931], ["Al", "1c", "2/3", "1/3", 0.6696], ["Al", "3d", 0.1689, 0.8311, 0.7933], ["Al", "3d", 0.5002, 0.4998, 0.1267], ["Al", "3d", 0.8361, 0.1639, 0.458], ["O", "1a", 0, 0, 0.3857], ["O", "1a", 0, 0, 0.8584], ["O", "1b", "1/3", "2/3", 0.1967], ["O", "1b", "1/3", "2/3", 0.7219], ["O", "1c", "2/3", "1/3", 0.0558], ["O", "1c", "2/3", "1/3", 0.5405], ["O", "3d", 0.1539, 0.8461, 0.5301], ["O", "3d", 0.1845, 0.8155, 0.0472], ["O", "3d", 0.481, 0.519, 0.8726], ["O", "3d", 0.5206, 0.4794, 0.3808], ["O", "3d", 0.815, 0.185, 0.2042], ["O", "3d", 0.8369, 0.1631, 0.7171]], "relaxed_in": "r²SCAN", "starting_structure": "a calculated one from the Materials Project", "slab": {"atoms": 210, "thickness_A": 23.3, "surface_cell": {"a": 5.71, "b": 15.13, "gamma": 100.9}}}, "ground_state": {"method": "r²SCAN", "program": "dft", "energy_above_hull_meV_per_atom": 9, "magnetic_order": "none"}, "notes_on_the_results": {"notes": ["Once relaxed, the slab seems to have an electric field inside, which tilts its levels from one face to the other. So its levels are unreliable, and aren't given as values.", "The slab has no gap, because its faces have states of their own or charge passes between them. Moments or a larger reconstruction could open a gap and lower the energy.", "The surface stress isn't converged with thickness: a thinner slab gives -0.3 N/m.", "The remaining notes are on the crystal's structure and ground state.", "The crystal lies 9 meV per atom above another structure of this formula, a measured one (COD 9005807) in space group Fd-3m."]}, "run_times": {"this_property": ["The learned potential PET-OMat, first guess at the structure, which DFT may not use (42 atoms): 16 s on 4 vCPUs (AMD EPYC).", "The learned potential PET-OMat, screening and relaxations of candidate slabs, 9 runs: from 9 s (at most 128 atoms) to 9.8 min (at most 200 atoms, 6 faces) on 16 vCPUs, summing to 42 min.", "r²SCAN single point, 26 runs: from 17 s (168 atoms, 2 k-points, cell with vacuum) to 22 min (210 atoms, 40 k-points, cell with vacuum) on 16 vCPUs, summing to 2.1 h.", "r²SCAN single point, 6 runs (42 atoms): from 28 s (32 k-points) to 2.0 min (48 k-points) on 4 vCPUs (Intel Xeon), summing to 7.4 min.", "r²SCAN relaxation in a fixed cell, 7 runs (cell with vacuum): from 84 s (168 atoms, 4 k-points, 6 steps) to 14 min (210 atoms, 21 k-points, 6 steps) on 16 vCPUs (Intel Xeon), summing to 34 min.", "HSE06 single point with band energies (42 atoms, 36 k-points, bands at 1 k-point): 25 s on 16 vCPUs (AMD EPYC).", "r²SCAN single point with band energies (42 atoms, 36 k-points, bands at 1 k-point): 27 s on 4 vCPUs (Intel Xeon).", "r²SCAN single point with band energies, 2 runs (252 atoms, 6 k-points, bands at 14 k-points, cell with vacuum): 3.4 min each on 16 vCPUs (AMD EPYC).", "HSE06 single point, 3 runs (cell with vacuum): from 87 s (168 atoms, 2 k-points) to 7.5 min (126 atoms, 8 k-points) on 16 vCPUs, summing to 16 min.", "Together these used 60 vCPU-hours.", "These runs were for 8 cuts of its faces together."]}}